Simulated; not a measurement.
{"material": "amorphous Si₄₇B₂₈Al₂₅ oxynitride with 47% N", "family": "silicate glasses and oxynitrides", "design": {"base": "Si", "second": "B", "second_percent": 28, "third": "Al", "third_percent": 25, "fourth": null, "fourth_percent": 0, "nitrogen": 47}, "nominal_atomic_percent": {"Al": 10.4, "B": 11.64, "N": 27.46, "O": 30.96, "Si": 19.54}, "method": "One cell of this glass, which learned potentials quenched from the melt and DFT then relaxed. One cell's values scatter about the glass's. Springs kept the hot anions from pairing. So fast a quench leaves more disorder than a real glass has, and the composition may really crystallise or unmix. VASP then calculated the cells in r²SCAN+rVV10 at one k-point, without spin. A cell counts as relaxed if no force is over 0.15 eV/Å. A learned potential proposes how the ions follow a strain or a field, and directions in which it slides are pinned. That can leave one cell's modulus a fifth too high. The moduli are Voigt's averages, an upper bound. Neighbours are counted within 1.32 times the cation's usual distance to its three nearest anions, and their means are over the cations. The mean bond length averages each kind of bond's median. The formation energy is from the elements' crystals and molecules, whose runs had their own cutoff and k-meshes, with no correction. The electrons' responses are plain r²SCAN's. The spectrum is of independent electrons on a finer mesh, with the empty bands raised by HSE06's shift. Tauc's line is fitted where α is 30,000 to 200,000 per cm, and no gap is given where it ends well below the cells' lowest transitions. The index is at 633 nm, from ε∞ in a finite field, with that spectrum's dispersion.", "check_against_measurements": {"summary": "Against measurements on dense films and bulk glasses of oxides and oxynitrides, this method's mean error, and its root-mean-square error in a change, were: density 1% low and 5% (45 cases); Young's modulus 18% low and 21% (29 cases); index 1% high and 3% (34 cases); dielectric constant κ 3% low and 37% (76 cases); Tauc gap 13% low and 23% (31 cases, and 1 with no value). Over amorphous materials of all sorts, they were 1% high and 2% for 50 bond lengths, and 1% high and 13% for 53 coordination numbers. No formation energy or thermal conductivity was compared.", "properties": {"density": {"bar": "met", "least_change_taken_as_resolved": "12%"}, "Young's modulus": {"bar": "missed, with an error in a change of 21% (23% among films), against a bar of 11% and 64% for predicting no change", "least_change_taken_as_resolved": "26%"}, "refractive index": {"bar": "missed, with an error in a change of 4.1% among films, against a bar of 3.5% and 19% for predicting no change", "least_change_taken_as_resolved": "7%"}, "dielectric constant κ": {"bar": "missed, with an error in a change of 37% (45% among films), against a bar of 15% and 90% for predicting no change", "least_change_taken_as_resolved": "45%"}, "Tauc gap": {"bar": "missed, with an error in a change of 23%, against a bar of 9% and 39% for predicting no change", "least_change_taken_as_resolved": "26%"}, "mean bond length": {"bar": "missed, with an error in a change of 2.7% among films, against a bar of 2% and 22% for predicting no change", "least_change_taken_as_resolved": "4%"}, "mean coordination number": {"bar": "missed, with an error in a change of 13% (15% among films), against a bar of 10% and 69% for predicting no change", "least_change_taken_as_resolved": "17%"}}}, "caution": "Some of these results are doubtful; see the notes after them.", "atoms_in_the_cell": {"Al": 10, "B": 12, "N": 28, "O": 31, "Si": 20}, "density_g_per_cm3": 2.7, "youngs_modulus_gpa": 150.702, "mean_coordination": 3.833, "mean_bond_length_angstrom": 1.677, "formation_energy_ev_per_atom": -1.942, "static_dielectric_constant": 6.85, "refractive_index": 1.777, "tauc_gap_ev": 4.815, "bulk_modulus_gpa": 96.577, "shear_modulus_gpa": 60.771, "electronic_dielectric_constant": 3.09, "hse06_gap_between_levels_at_gamma_ev": 4.312, "failures": [], "structure_from_the_learned_potential": {"cubic_cell_side_angstrom": 10.465, "positions_angstrom": {"Al": [[2.0, 8.383, 8.441], [4.992, 7.841, 8.607], [4.275, 5.839, 2.953], [4.217, 2.177, 8.694], [2.508, 0.295, 6.378], [7.481, 9.996, 3.976], [0.472, 6.949, 2.857], [6.695, 6.052, 0.451], [2.018, 5.543, 5.006], [2.277, 0.739, 3.275]], "B": [[6.284, 10.363, 8.527], [1.545, 2.247, 4.9], [10.216, 7.934, 8.67], [10.047, 9.9, 2.701], [5.26, 4.07, 7.177], [8.062, 10.447, 6.771], [9.876, 2.688, 8.501], [4.481, 8.367, 6.163], [1.518, 2.425, 7.294], [5.465, 10.002, 2.313], [6.795, 2.054, 7.144], [3.913, 10.427, 9.481]], "N": [[8.964, 2.291, 9.559], [5.118, 5.107, 1.368], [0.357, 7.949, 7.369], [2.579, 5.179, 9.731], [0.723, 7.878, 9.748], [0.281, 0.157, 10.362], [7.071, 0.675, 7.626], [5.586, 2.74, 7.55], [7.65, 2.647, 6.088], [5.852, 4.784, 6.11], [3.031, 1.029, 9.777], [7.498, 4.349, 0.461], [1.001, 9.838, 5.319], [0.806, 2.281, 8.534], [3.444, 9.137, 5.86], [5.395, 7.566, 6.693], [10.102, 8.633, 1.997], [1.549, 10.194, 7.88], [5.906, 0.314, 3.336], [9.187, 6.425, 3.081], [4.789, 9.458, 1.356], [0.825, 2.623, 6.03], [9.336, 2.181, 1.514], [1.224, 2.486, 3.473], [7.705, 7.506, 0.693], [3.008, 4.661, 3.72], [1.596, 7.166, 4.322], [6.408, 8.999, 9.002]], "O": [[7.434, 4.445, 3.942], [7.437, 8.517, 3.119], [8.998, 0.125, 3.207], [3.564, 7.166, 2.107], [2.123, 3.673, 1.246], [5.465, 2.813, 4.33], [5.225, 6.576, 4.2], [2.141, 9.145, 1.039], [0.613, 0.369, 2.64], [10.294, 4.471, 0.079], [9.33, 2.337, 4.364], [9.389, 10.461, 7.128], [6.035, 2.35, 1.746], [9.477, 3.518, 7.519], [9.661, 4.729, 5.231], [4.848, 3.477, 10.079], [2.88, 2.029, 7.292], [8.178, 10.213, 0.208], [5.299, 6.314, 9.659], [7.652, 6.588, 5.361], [3.215, 7.092, 8.075], [2.668, 1.373, 4.931], [7.649, 9.87, 5.643], [2.837, 9.473, 3.366], [1.988, 5.209, 6.701], [8.897, 8.222, 8.886], [5.135, 0.567, 9.047], [3.61, 1.961, 2.664], [3.697, 9.105, 9.145], [4.199, 4.631, 7.931], [1.181, 6.095, 1.559]], "Si": [[4.245, 5.074, 10.238], [1.428, 0.824, 9.243], [9.271, 0.988, 0.159], [3.409, 8.706, 1.906], [2.108, 8.697, 4.771], [6.654, 3.615, 5.12], [6.046, 6.406, 5.583], [5.263, 1.864, 3.081], [9.457, 3.151, 5.878], [0.247, 9.536, 6.817], [8.538, 5.593, 4.403], [8.466, 7.71, 2.21], [2.501, 3.389, 2.779], [7.783, 8.751, 9.938], [0.635, 9.016, 0.486], [2.831, 5.521, 8.013], [10.036, 1.828, 3.034], [9.0, 3.486, 0.356], [6.007, 3.667, 0.868], [1.341, 4.927, 0.499]]}}, "structure_relaxed_by_dft": {"cubic_cell_side_angstrom": 10.439, "positions_angstrom": {"Al": [[1.989, 8.375, 8.414], [4.972, 7.825, 8.587], [4.271, 5.837, 2.901], [4.213, 2.133, 8.701], [2.524, 0.312, 6.358], [7.457, 9.956, 3.983], [0.478, 6.92, 2.853], [6.653, 6.032, 0.449], [2.068, 5.519, 4.971], [2.261, 0.745, 3.264]], "B": [[6.273, 10.34, 8.521], [1.54, 2.263, 4.891], [10.185, 7.9, 8.635], [10.025, 9.867, 2.698], [5.256, 4.079, 7.207], [8.05, 10.431, 6.766], [9.861, 2.701, 8.49], [4.498, 8.374, 6.122], [1.521, 2.433, 7.29], [5.466, 9.974, 2.287], [6.786, 2.067, 7.156], [3.91, 10.385, 9.508]], "N": [[8.938, 2.288, 9.531], [5.08, 5.082, 1.319], [0.346, 7.929, 7.333], [2.549, 5.162, 9.694], [0.719, 7.848, 9.714], [0.263, 0.151, 10.326], [7.06, 0.681, 7.622], [5.572, 2.749, 7.566], [7.634, 2.674, 6.107], [5.798, 4.784, 6.11], [3.022, 1.01, 9.771], [7.466, 4.336, 0.468], [1.01, 9.821, 5.282], [0.818, 2.294, 8.531], [3.461, 9.142, 5.818], [5.395, 7.567, 6.673], [10.08, 8.6, 1.993], [1.548, 10.17, 7.848], [5.874, 0.282, 3.352], [9.164, 6.385, 3.06], [4.77, 9.495, 1.306], [0.82, 2.614, 6.031], [9.301, 2.179, 1.514], [1.203, 2.505, 3.47], [7.683, 7.475, 0.686], [3.034, 4.641, 3.679], [1.615, 7.142, 4.307], [6.387, 8.975, 8.979]], "O": [[7.386, 4.427, 3.934], [7.418, 8.483, 3.113], [8.967, 0.117, 3.204], [3.583, 7.173, 2.061], [2.093, 3.629, 1.219], [5.429, 2.775, 4.356], [5.206, 6.56, 4.178], [2.132, 9.146, 1.016], [0.607, 0.38, 2.631], [10.249, 4.468, 0.071], [9.299, 2.293, 4.392], [9.386, 0.023, 7.106], [6.026, 2.345, 1.782], [9.473, 3.552, 7.516], [9.644, 4.711, 5.2], [4.827, 3.4, 10.066], [2.892, 2.024, 7.284], [8.148, 10.182, 0.231], [5.304, 6.323, 9.627], [7.639, 6.56, 5.355], [3.186, 7.089, 8.014], [2.665, 1.384, 4.914], [7.643, 9.823, 5.647], [2.838, 9.462, 3.336], [2.035, 5.141, 6.658], [8.873, 8.218, 8.862], [5.132, 0.562, 9.052], [3.594, 1.938, 2.637], [3.681, 9.067, 9.128], [4.232, 4.682, 8.031], [1.195, 6.06, 1.569]], "Si": [[4.251, 5.024, 10.105], [1.422, 0.821, 9.222], [9.234, 0.986, 0.158], [3.41, 8.713, 1.868], [2.117, 8.679, 4.744], [6.613, 3.603, 5.128], [6.027, 6.399, 5.567], [5.238, 1.832, 3.098], [9.442, 3.153, 5.878], [0.248, 9.515, 6.777], [8.51, 5.566, 4.381], [8.444, 7.675, 2.197], [2.493, 3.376, 2.752], [7.754, 8.723, 9.917], [0.625, 8.987, 0.478], [2.802, 5.519, 7.996], [9.986, 1.825, 3.038], [8.96, 3.479, 0.356], [5.979, 3.645, 0.88], [1.328, 4.908, 0.487]]}}, "notes_on_the_results": {"known_limit": "Over the 6 cells of amorphous Si₄₇B₂₈Al₂₅ oxynitride with 47% N, 8 of the 71 B atoms have only two neighbours. The learned potential's fast quench often leaves such atoms, so boron's coordination here, and the properties that depend on it, needn't be a real glass's."}, "run_times": ["melt and quench on the learned potential PET-MAD-S 1.6 (with VASP's single points, to correct its pressure), 6 runs (101 atoms): 3,057 to 6,834 s each on 4 vCPUs (AMD EPYC, Intel Xeon).", "r²SCAN+rVV10 relaxation in VASP, 6 runs (101 atoms): 217 to 461 s each on 16 vCPUs (AMD EPYC, Intel Xeon).", "r²SCAN response to a field in VASP, 4 runs (101 atoms): 472 to 1,272 s each on 16 vCPUs (AMD EPYC, Intel Xeon).", "r²SCAN+rVV10 force constants in VASP, 4 runs (101 atoms): 513 to 750 s each on 16 vCPUs (AMD EPYC, Intel Xeon).", "r²SCAN+rVV10 elastic constants in VASP, 6 runs (101 atoms): 491 to 805 s each on 16 vCPUs (AMD EPYC, Intel Xeon).", "HSE06 levels in VASP, 4 runs (101 atoms): 95 to 109 s each on 16 vCPUs (AMD EPYC).", "r²SCAN optical spectrum in VASP, 4 runs (101 atoms): 329 to 607 s each on 16 vCPUs (AMD EPYC, Intel Xeon)."]}